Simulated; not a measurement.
{"formula": "Th", "space_group": "Im-3m", "property": "Bader charges", "method": {"name": "r²SCAN, with Bader's analysis of the density", "program": "our DFT code", "known_error": "In our tests on over 100 crystals, our DFT code's and VASP's mean charges of an element differed by 0.01 e in the median, and by about 0.3 e at most, in perchlorates, where our DFT code's match a calculation with all the electrons."}, "notes": ["A Bader charge is not an oxidation state: in a salt it's usually smaller, and in an alloy it also counts how the atoms share the space.", "Our own script averages the atoms' charges, and gives any maximum of the density on a bond between two like atoms of a non-metal or metalloid to those atoms.", "Electrons between the atoms, as in an electride, count as an atom's unless the density has a maximum there.", "The values leave out spin–orbit coupling.", "The remaining notes are on the crystal's structure and ground state.", "A real form can lie above another if it is made at high pressure or temperature. DFT can also misrank two forms, as r²SCAN puts rutile above anatase, and hcp Co above bcc."], "values": {"mean_charges_e": {"Th": 0.0}, "mean_basin_volumes_Å3": {"Th": 32.5}}, "structure": {"cell": {"a": 4.019}, "sites": [["Th", "2a", 0, 0, 0]], "relaxed_in": "r²SCAN", "starting_structure": "a calculated one from the Materials Project"}, "ground_state": {"method": "r²SCAN", "program": "our DFT code", "energy_above_hull_meV_per_atom": 163, "magnetic_order": "none"}, "notes_on_the_results": {"notes": ["The remaining notes are on the crystal's structure and ground state.", "The crystal lies 163 meV per atom above another structure of this formula, a measured one (COD 9008485) in space group Fm-3m."]}, "run_times": {"this_property": ["Our DFT code, r²SCAN single point with Bader charges (1 atom, 19×19×19 k-mesh): 4 s on 4 vCPUs (AMD EPYC)."]}}